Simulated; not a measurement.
{"formula": "Mo3Te4", "space_group": "R-3", "property": "band gap", "method": {"name": "HSE06, without phonons or spin–orbit coupling, but for the values that name the coupling", "program": "dft", "known_error": "In our tests HSE06 closed several narrow gaps, of up to 0.3 eV, and an optical one of 0.75 eV. A zero can also be false where the real crystal has a lower symmetry."}, "notes": ["The calculation keeps the crystal's symmetry, so it could miss a gap that needs orbitals or charges to order, or atoms to pair.", "The change that spin–orbit coupling makes to the gap is from HSE06 made self-consistent with it."], "caution": "Some of these results are doubtful; see the notes after them.", "structure": {"cell": {"a": 10.364, "c": 11.928}, "sites": [["Mo", "18f", 0.0132, 0.155, 0.4049], ["Te", "6c", 0, 0, 0.215], ["Te", "18f", 0.0091, 0.3709, 0.2534]], "relaxed_in": "r²SCAN", "starting_structure": "a measured one from the Crystallography Open Database"}, "values": {"band_gap_eV": 0.0, "band_gap_with_spin_orbit_eV": 0.0}, "measured": ["Measured: band gap 0 eV (hR15, a metal, no gap)."], "ground_state": {"method": "r²SCAN", "program": "dft", "energy_above_hull_meV_per_atom": 0, "band_gap_eV": 0.0, "band_gap_with_spin_orbit_eV": 0.0, "magnetic_order": "none"}, "notes_on_the_results": {"notes": ["The bands touch, cross or nearly do, so any gap is under 0.05 eV.", "The band edges aren't followed once the gap has closed, so how far the bands overlap or have crossed is unknown.", "With the coupling, the bands touch or nearly do, so any gap is under 0.05 eV.", "The real crystal may still have a narrow gap.", "The remaining notes are on the crystal's structure and ground state.", "Its volume ends 6% larger than in the measured structure from which it began, which is beyond the usual error."]}, "run_times": {"this_property": ["HSE06 single point with band energies (14 atoms, 54 k-points, bands at 6 k-points): 4.0 min on 16 vCPUs (AMD EPYC).", "HSE06 single point (14 atoms, 54 k-points): 1.8 min on 16 vCPUs (AMD EPYC).", "r²SCAN+SOC single point with band energies (14 atoms, 81 k-points, with a search for the band edges): 19 min on 16 vCPUs (Intel Xeon).", "HSE06+SOC single point with band energies (14 atoms, 54 k-points, bands at 4 k-points): 42 min on 16 vCPUs (AMD EPYC).", "Together these used 18 vCPU-hours."]}}